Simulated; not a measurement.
{"subject": "Diffusion of one Sn adatom on Re(0001)", "series": ["Adatoms on Re(0001), in which the adatom changes", "Sn adatoms on metals' close-packed faces, in which the substrate's metal changes"], "substrate": "The cell has Re₆₄ and one adatom, in 11.01 × 11.01 Å at 60°, and is 22.2 Å high. It was cut from the hcp crystal (a = 2.752 Å in r²SCAN+rVV10, and r²SCAN+rVV10's c/a of 1.618), with close-packed rows along x, and its lowest 32 atoms are held. The clean slab was relaxed in each semilocal method, also from one random shake, which found nothing lower by over 0.02 eV. No other reconstruction was tried, whatever the real face does.", "method": {"r²SCAN+rVV10": "Plane-wave PAW in the DFT code, with a cutoff of 450 eV (the middle of a smooth one), 3 × 3 k-points centred on Γ, Gaussian smearing of 0.15 eV extrapolated to zero, and a dipole correction. Sites and saddles were run without spin, unless a test of each found a lower magnetic state. Each site and saddle is converged to 0.03 eV/Å on DFT's own forces, and each saddle's DFT curvature along its path is negative or nearly zero, unless a doubt says otherwise. Forces had an SCF tolerance of 1e-6 eV an atom, which is looser than the default. Each energy had the default, and the program's search for lower electronic states.", "PBEsol": "Converged in the same way at its own lattice constant (-0.0%), with a cutoff of 420 eV. Its points began at r²SCAN+rVV10's, and it had no search of its own for other sites or paths.", "RPBE": "Converged in the same way at its own lattice constant (+1.2%), with a cutoff of 420 eV. Its points began at r²SCAN+rVV10's, and it had no search of its own for other sites or paths.", "search": "The learned potential PET-MAD-S v1.6.0 and then PET-OMAD-S v1.0.0, corrected to this case's 14 r²SCAN+rVV10 points, proposed the structures. From 6 unlike places it found 2 sites and traced 2 paths between sites, and 4 exchanges with one surface atom, of which DFT followed the lowest if it came within about 0.6 eV of the hops. Every energy here is DFT's, but which sites a saddle joins, and the stability of each point in other directions, rest on that corrected potential. An exchange that DFT didn't follow can still end far below the adatom's lowest site.", "left_out": "The energies have no zero-point or thermal part, and no spin–orbit coupling. The cell is neutral, and the surface has no defects but those named."}, "known_errors": ["Against 87 measured barriers on flat faces, mostly of metals, r²SCAN+rVV10's median error is 26% (0.08 eV), more often too high than too low, which misses our mark of 20%. Between cases that share an adatom or a substrate and differ by over 0.1 eV, it has the right order in 169 of 186 pairs, with a mean error of 47% of the mean difference. The measurements have errors too, and those of different laboratories sometimes differ severalfold. On the 67 that all three have, the median errors are 25% in r²SCAN+rVV10, 26% in PBEsol and 19% in RPBE.", "Against 26 measured adsorption energies of metal atoms, nearly all on metals, r²SCAN+rVV10's median error is 26% (0.53 eV; always guessing the measured median gives 15%), and it binds too strongly in 21. That misses our mark of 10%.", "A harder search from other starts, begun on another potential, was made for 24 random cases of this sort. It changed none of 31 barriers by over 0.03 eV, and 2 more had a value in only one of the searches. Rearranged structures are only met by chance, and it met one over 0.1 eV below the usual search's lowest in 1 of those cases. In one its lowest site was 1.6 eV (20%) higher.", "In 15 random cases on flat metals, two more layers with a finer k-mesh and more vacuum changed barriers by a mean of 0.01 eV (2% of their mean size) and at most 0.03 eV, and adsorption energies by a mean of 0.04 eV (1% or less of their mean size) and at most 0.14 eV. In 1 case the larger cell gave no barrier. In one more the two cells' lowest sites were unlike structures, 2.8 eV apart.", "In 11 random cases on flat metals, a wider cell changed barriers by a mean of 0.01 eV (3% of their mean size) and at most 0.07 eV, and adsorption energies by a mean of 0.04 eV (1% of their mean size) and at most 0.11 eV. In one more the two cells' lowest sites were unlike structures, 1.1 eV apart."], "meanings": "An adsorption energy is from the clean slab and the free atom, and is negative where the atom binds. A barrier for hopping is the highest saddle on the lowest route that was found from the adatom's lowest site to a copy of it, less that site's energy. A structure counts as rearranged, and not as a site, if an atom of the slab has left its place, or if the adatom lies over 2 Å below where it would touch the slab from above (by covalent radii).", "energies_eV": {"barrier for hopping, in the easiest direction": {"r²SCAN+rVV10": 0.138, "PBEsol": 0.123, "RPBE": 0.115}, "adsorption energy": {"r²SCAN+rVV10": -4.361, "PBEsol": -4.441, "RPBE": -3.556}}, "agreement_between_methods": ["The barrier for hopping spans 0.023 eV among these 3 methods, or 18% of their mean size.", "The adsorption energy spans 0.885 eV among these 3 methods, or 21% of their mean size.", "They agree on the sign of each energy that more than one of them gives."], "rates_per_second": {"about": "At 25, 100, 250 and 400 °C, for crossing one copy of that saddle from the site that its barrier counts from, by transition-state theory with no tunnelling or recrossing. Every method takes r²SCAN+rVV10's prefactors, which treat the adatom alone, on a held slab, as a quantum harmonic oscillator. The prefactors haven't been checked against measurements, and an error of 0.1 eV in a barrier changes a rate 49-fold at 25 °C and 5.6-fold at 400 °C.", "hopping, in the easiest direction": {"prefactor": "1.6e12, 1.6e12, 1.6e12, 1.6e12 (from vibrations of 1.7, 1.7 and 4.3 THz at the site, and 1.8 and 4.2 THz across the saddle)", "note": "The barrier is under 3 kT from 250 °C in PBEsol and RPBE, and from 400 °C in r²SCAN+rVV10. The motion is then no longer by separate hops, and the rate is only a scale.", "r²SCAN+rVV10": "7.6e9, 2.2e10, 7.6e10, 1.5e11", "PBEsol": "1.4e10, 3.5e10, 1.1e11, 1.9e11", "RPBE": "1.9e10, 4.6e10, 1.3e11, 2.2e11", "fastest_over_slowest": "2.4, 2, 1.7, 1.5"}}, "routes_in_r²SCAN+rVV10": {"barrier for hopping, in the easiest direction": "Routes of this height span the whole plane. On the corrected potential one of them has 2 moves, of 1.6 and 1.6 Å, and advances by (2.8, 0.0) Å."}, "sites_and_saddles_in_r²SCAN+rVV10": {"lowest site": {"place": "an fcc hollow (above no atom of the second layer)", "nearest_neighbours_A": "3 Re at 2.78", "height_over_the_clean_slab's_outermost_atom_A": 2.3, "most_displaced_atom_of_the_slab": "Re, by 0.09 Å", "adatom's_Bader_charge_e": 0.29, "adatom's_Hirshfeld_moment_muB": 0.0, "change_in_the_work_function_eV": -0.22, "atoms_around_the_adatom_A": "Sn 0.00 0.00 0.00; Re 0.00 -1.65 -2.24; Re 1.42 0.83 -2.24; Re -1.43 0.82 -2.24; Re 2.74 -1.58 -2.32; Re -2.74 -1.58 -2.32; Re 0.00 3.16 -2.32"}, "saddle of the hop": {"energy_over_the_lowest_site_eV": 0.138, "place": "an hcp hollow (above an atom of the second layer)", "nearest_neighbours_A": "2 Re at 2.75, 1 Re at 2.89", "height_over_the_clean_slab's_outermost_atom_A": 2.3, "most_displaced_atom_of_the_slab": "Re, by 0.07 Å", "adatom's_Bader_charge_e": 0.28, "adatom's_Hirshfeld_moment_muB": 0.0, "change_in_the_work_function_eV": -0.2, "adatom's_rough_share_of_the_motion_along_the_path": 0.96, "atoms_around_the_adatom_A": "Sn 0.00 0.00 0.00; Re -1.27 -0.92 -2.26; Re 0.16 1.56 -2.26; Re 1.56 -0.90 -2.26; Re -2.59 1.49 -2.28; Re 0.15 -3.25 -2.29; Re 2.89 1.50 -2.29"}, "other site 1": {"energy_over_the_lowest_site_eV": 0.134, "place": "an hcp hollow (above an atom of the second layer)", "nearest_neighbours_A": "3 Re at 2.79", "height_over_the_clean_slab's_outermost_atom_A": 2.29, "most_displaced_atom_of_the_slab": "Re, by 0.07 Å", "adatom's_Bader_charge_e": 0.28, "adatom's_Hirshfeld_moment_muB": 0.0, "change_in_the_work_function_eV": -0.2, "atoms_around_the_adatom_A": "Sn 0.00 0.00 0.00; Re 1.42 -0.82 -2.25; Re -0.01 1.64 -2.25; Re -1.43 -0.82 -2.25; Re 2.73 1.58 -2.28; Re -0.01 -3.16 -2.28; Re -2.75 1.58 -2.28"}}, "clean_surface": {"work_function_eV": {"r²SCAN+rVV10": 5.11, "PBEsol": 5.07, "RPBE": 4.8}, "top_layer's_d_band_centre_from_the_Fermi_level_eV": {"r²SCAN+rVV10": {"Re": -0.39}}}, "free_atom": {"moment_muB": {"r²SCAN+rVV10": 2.0, "PBEsol": 2.0, "RPBE": 2.0}, "has_fractional_occupations_in": ["PBEsol"]}, "run_times": ["r²SCAN+rVV10 relaxation of a bulk metal in the DFT code (2 atoms): 15 s on 8 vCPUs (AMD EPYC).", "r²SCAN+rVV10 relaxation of a clean slab (64 atoms): 492 s on 16 vCPUs (AMD EPYC).", "search for sites and paths on the learned potential PET-MAD-S v1.6.0 (65 atoms): 173 s on 8 vCPUs (AMD EPYC).", "r²SCAN+rVV10 single points that steer the search in the DFT code, 3 runs (65 atoms): 11 to 17 s each on one H100.", "search for sites and paths on the learned potential PET-OMAD-S v1.0.0, corrected to the DFT points so far, 4 runs (65 atoms): 68 to 194 s each on 8 vCPUs (AMD EPYC).", "r²SCAN+rVV10 points that settle a minimum, and its search for lower states, in the DFT code, 2 runs (65 atoms): 32 to 36 s each on one H100.", "r²SCAN+rVV10 points that settle a saddle, and its search for lower states, in the DFT code (65 atoms): 46 s on one H100.", "r²SCAN+rVV10 single point of a clean slab, with the search for lower states, in the DFT code (64 atoms): 367 s on 16 vCPUs (AMD EPYC).", "r²SCAN+rVV10 states of a free atom in the DFT code (1 atoms): 148 s on 8 vCPUs (AMD EPYC).", "r²SCAN+rVV10 single points for the adatom's vibrations in the DFT code, 2 runs (65 atoms): 21 to 22 s each on one H100.", "PBEsol relaxation of a bulk metal in the DFT code (2 atoms): 9 s on 8 vCPUs (AMD EPYC).", "PBEsol relaxation of a clean slab, 2 runs (64 atoms): 19 to 189 s each on 16 vCPUs (AMD EPYC).", "PBEsol single point of a clean slab, with the search for lower states, in the DFT code (64 atoms): 184 s on 16 vCPUs (AMD EPYC).", "PBEsol states of a free atom in the DFT code (1 atoms): 70 s on 8 vCPUs (AMD EPYC).", "PBEsol points that settle a minimum, and its search for lower states, in the DFT code, 2 runs (65 atoms): 26 to 29 s each on one H100.", "PBEsol points that settle a saddle, and its search for lower states, in the DFT code (65 atoms): 36 s on one H100.", "RPBE relaxation of a bulk metal in the DFT code (2 atoms): 8 s on 8 vCPUs (AMD EPYC).", "RPBE relaxation of a clean slab, 2 runs (64 atoms): 14 to 177 s each on 16 vCPUs (AMD EPYC).", "RPBE single point of a clean slab, with the search for lower states, in the DFT code (64 atoms): 188 s on 16 vCPUs (AMD EPYC).", "RPBE states of a free atom in the DFT code (1 atoms): 39 s on 8 vCPUs (AMD EPYC).", "RPBE points that settle a minimum, and its search for lower states, in the DFT code, 2 runs (65 atoms): 26 s each on one H100.", "RPBE points that settle a saddle, and its search for lower states, in the DFT code (65 atoms): 33 s on one H100."]}